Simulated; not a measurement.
{"material": "Ni₂Si on GaSb(001)", "family": "semiconductors under one contact", "design": {"semiconductor": "GaSb", "face": "(001)", "contact": "Ni2Si"}, "name": "Ni₂Si on GaSb(001)", "semiconductor": "GaSb", "semiconductor_face": "(001)", "contact": "Ni2Si", "contact_structure": "Co₂Si type", "contact_space_group": "Pnma", "spin": "none, so any magnetic order is left out", "terminating_element": null, "segregated_element": null, "method": "Periodic cells of alternating semiconductor and contact, each with two interfaces and its own orientation of the contact, which takes the strain. The learned potential PET-MAD chose each cell's endings and arrangement. Our DFT code then relaxed all but the semiconductor's middle in r²SCAN (PAW, 480 eV). A barrier joins r²SCAN's Fermi level to the bulk's HSE06 band edges through the electrostatic potential in that middle, with spin–orbit coupling in the valence edge. It and the interface energy are means of the cell's two interfaces. The interface energy is against the bulk semiconductor and the strained contact, whose strain energy is the learned potential's, at the chemical potentials given, which are in the middle of any range that is left free, and against the pure element for any added atoms. That with no reservoir has each cell at the potentials that favour it least, of those that the two crystals allow. A relaxation has settled once its forces are under 0.12 eV/Å and the next step promises under 0.03 eV, or once they are under 0.35 eV/Å and two steps have gained under 0.03 eV.", "check_against_measurements": {"summary": "The calculated electron barriers were compared with 84 published values, for cleanly laid metals and a few silicides on 16 semiconductors, and their difference between two semiconductors under one contact was 0.42 eV off (root mean square), or 0.38 eV without two partly finished cases. Diamond, SiC, GaN and ZnO were then set aside, as their barriers had been 0.6 to 1.2 eV off in separate checks of changing the contact, and on the other eleven it was 0.30 eV off, against 0.58 eV for predicting none, with barriers that were 0.16 eV too low on average, and nearly 0.4 eV on ZnS, ZnTe and CdTe. The difference between two contacts on one III–V crystal was worse than predicting none, and so was that between two nitrides or other such compounds on Si or Ge. On Ge, counting a later comparison, six of the seven contacts that were calculated under 0.35 eV measure 0.49 to 0.60. The ordered alloys, InAs, GaSb, AlSb, AlP, BP, BAs, BeTe, CdSe, the polar faces of CdS, compound contacts on any of these but Si and Ge, hole barriers, interface energies and the effect of changing the face are unchecked.", "properties": {"electron barrier": {"bar": "missed, with an error in a change of 0.42 eV, against a bar of 0.40 and 1.50 for predicting no change, once two partly finished cases are counted", "least_change_taken_as_resolved": "0.45 eV"}}, "failed": {"a barrier's change between two contacts on one III–V crystal": "an error in a change of 0.22 eV, against a bar of 0.40 and 0.17 for predicting no change", "a barrier's change between two nitrides or other such compounds on Si or Ge": "an error in a change of 0.36 eV, against a bar of 0.40 and 0.26 for predicting no change"}}, "notes": ["every interface is clean and at 0 K; the search lets the outer 3 to 4 Å of each crystal mix, which for a reactive metal can take up most or all of the contact, as that may be only 11 Å thick", "the search is short and can miss the lowest arrangement, and the barriers have no image lowering or band bending", "the k-mesh is shifted to leave out the zone's centre, so states at a band's very edge aren't sampled; a negative barrier means that the Fermi level lies in the band, and its size is rough", "VASP supplied the band edges' small steps from the k-mesh to the true extrema, and the spin–orbit shift"], "electron_barrier_eV": 0.43, "hole_barrier_eV": 0.1, "hse06_band_gap_eV": 0.54, "interface_energy_J_per_m2": 1.18, "interface_energy_with_no_reservoir_J_per_m2": 1.57, "values_are": "means over the cells", "cells_without_a_result": 0, "barrier_standard_error_eV": 0.1, "barrier_standard_error_is": "from the 0.14 eV by which such a contact's cells usually scatter", "chemical_potentials_against_the_elements_eV": {"Ga": -0.23, "Sb": -0.23, "Ni": -0.4, "Si": -0.79}, "cells": [{"contact_face": "(001)", "contact_strains_percent": [5.0, -1.9], "area_angstrom2": 112.8, "formula": "Ga48Ni108Sb48Si48", "electron_barrier_eV": 0.39, "hole_barrier_eV": 0.15, "interface_energy_J_per_m2": 1.16, "rough_electron_barriers_at_the_semiconductors_upper_and_lower_faces_from_the_field_in_its_middle_eV": [0.5, 0.28], "k_mesh": [4, 2, 1], "largest_force_eV_per_angstrom": 0.065, "relaxation_settled": true, "thickest_mixed_layer_angstrom": 0.0, "contact_atoms": 156, "contact_atoms_over_3.6_angstrom_from_the_semiconductors": 108, "structure_from_the_learned_potential": {"lattice_angstrom": [[4.336, 4.336, 0.0], [-13.008, 13.008, 0.0], [0.602, -1.998, 38.784]], "species": ["Si", "Si", "Si", "Si", "Si", "Si", "Ni", "Ni", "Ni", "Ni", "Ni", "Ni", "Ni", "Ni", "Ni", "Ni", "Ni", "Ni", "Si", "Si", "Si", "Si", "Si", "Si", "Ni", "Ni", "Ni", "Ni", "Ni", "Ni", "Ni", "Ni", "Ni", "Ni", "Ni", "Ni", "Ga", "Ga", "Ga", "Ga", "Ga", "Sb", "Sb", "Sb", "Sb", "Sb", "Sb", "Ga", "Ga", "Ga", "Ga", "Ga", "Ga", "Sb", "Sb", "Sb", "Sb", "Sb", "Sb", "Ga", "Ga", "Ga", "Ga", "Ga", "Ga", "Sb", "Sb", "Sb", "Sb", "Sb", "Sb", "Ga", "Ga", "Ga", "Ga", "Ga", "Ga", "Sb", "Sb", "Sb", "Sb", "Sb", "Sb", "Ga", "Ga", "Ga", "Ga", "Ga", "Ga", "Sb", "Sb", "Sb", "Sb", "Sb", "Sb", "Ga", "Ga", "Ga", "Ga", "Ga", "Ga", "Sb", "Sb", "Sb", "Sb", "Sb", "Sb", "Ga", "Ga", "Ga", "Ga", "Ga", "Ga", "Sb", "Sb", "Sb", "Sb", "Sb", "Sb", "Ga", "Sb", "Ga", "Ga", "Ga", "Ga", "Ga", "Sb", "Sb", "Sb", "Sb", "Ga", "Sb", "Ni", "Ni", "Ni", "Ni", "Ni", "Ni", "Ni", "Ni", "Ni", "Ni", "Ni", "Ni", "Si", "Si", "Si", "Si", "Si", "Si", "Ni", "Ni", "Ni", "Ni", "Ni", "Ni", "Ni", "Ni", "Ni", "Ni", "Ni", "Ni", "Si", "Si", "Si", "Si", "Si", "Si", "Ni", "Ni", "Ni", "Ni", "Ni", "Ni", "Ni", "Ni", "Ni", "Ni", "Ni", "Ni", "Si", "Si", "Si", "Si", "Si", "Si", "Ni", "Ni", "Ni", "Ni", "Ni", "Ni", "Ni", "Ni", "Ni", "Ni", "Ni", "Ni", "Si", "Si", "Si", "Si", "Si", "Si", "Ni", "Ni", "Ni", "Ni", "Ni", "Ni", "Ni", "Ni", "Ni", "Ni", "Ni", "Ni", "Si", "Si", "Si", "Si", "Si", "Si", "Ni", "Ni", "Ni", "Ni", "Ni", "Ni", "Ni", "Ni", "Ni", "Ni", "Ni", "Ni", "Si", "Si", "Si", "Si", "Si", "Si", "Ni", "Ni", "Ni", "Ni", "Ni", "Ni", "Ni", "Ni", "Ni", "Ni", "Ni", "Ni"], "cartesian_positions_angstrom": [[-8.723, 11.46, -14.856], [-5.132, 10.641, -14.812], [-7.962, 16.64, -14.728], [1.449, 4.345, -14.683], [-1.496, 9.939, -14.704], [-2.177, 4.943, -14.644], [-4.854, 12.917, -14.484], [-5.554, 7.904, -14.441], [0.994, 1.548, -14.363], [-8.442, 13.684, -14.414], [-1.896, 7.247, -14.352], [1.745, 6.632, -14.3], [-6.829, 11.571, -13.655], [-3.242, 10.86, -13.593], [-10.375, 12.294, -13.543], [3.363, 4.564, -13.483], [-3.926, 5.842, -13.488], [-0.261, 5.229, -13.422], [-7.294, 8.772, -13.19], [-6.54, 13.873, -13.18], [-3.643, 8.138, -13.119], [-10.103, 14.559, -13.06], [0.024, 7.531, -13.016], [-0.649, 2.472, -12.98], [-8.831, 10.421, -12.762], [-8.15, 15.555, -12.666], [1.379, 3.327, -12.563], [-5.263, 9.745, -12.633], [-1.637, 9.115, -12.449], [-2.283, 4.103, -12.38], [-11.964, 13.686, -12.058], [-5.632, 7.3, -12.045], [-4.985, 12.286, -12.067], [-1.931, 6.634, -11.958], [-8.345, 12.929, -12.022], [1.793, 5.886, -11.916], [-6.968, 10.957, -11.302], [-10.434, 11.512, -11.244], [-3.354, 10.565, -11.238], [-3.974, 5.62, -11.094], [-0.226, 4.904, -11.046], [3.291, 3.966, -10.923], [-2.233, 8.222, -10.033], [-2.429, 3.19, -9.999], [-6.383, 13.382, -10.018], [-6.38, 8.647, -10.007], [-10.732, 13.767, -9.835], [-0.219, 4.295, -8.607], [-0.093, 8.649, -8.526], [-8.545, 13.067, -8.435], [-8.585, 8.639, -8.442], [-12.855, 12.996, -8.427], [-4.321, 8.632, -8.381], [-8.649, 10.853, -6.938], [-8.649, 15.208, -6.871], [-4.34, 6.438, -6.905], [-4.32, 10.822, -6.901], [-0.015, 2.196, -6.95], [-0.04, 6.45, -6.948], [-2.168, 10.84, -5.366], [-6.504, 10.84, -5.366], [-2.168, 2.168, -5.366], [-2.168, 6.504, -5.366], [-10.84, 10.84, -5.366], [2.168, 2.168, -5.366], [-6.504, 8.672, -3.833], [-6.504, 13.008, -3.833], [-2.168, 4.336, -3.833], [-2.168, 8.672, -3.833], [-10.84, 13.008, -3.833], [2.168, 4.336, -3.833], [-4.336, 4.336, -2.3], [-4.336, 8.672, -2.3], [0.0, 0.0, -2.3], [0.0, 4.336, -2.3], [-8.672, 8.672, -2.3], [-8.672, 13.008, -2.3], [-4.336, 6.504, -0.766], [-4.336, 10.84, -0.766], [0.0, 2.168, -0.766], [0.0, 6.504, -0.766], [-8.672, 10.84, -0.766], [-8.672, 15.176, -0.766], [-2.168, 2.168, 0.766], [-2.168, 6.504, 0.766], [-10.84, 10.84, 0.766], [2.168, 2.168, 0.766], [-6.504, 6.504, 0.766], [-6.504, 10.84, 0.766], [-2.168, 4.336, 2.3], [-2.168, 8.672, 2.3], [-10.84, 13.008, 2.3], [2.168, 4.336, 2.3], [-6.504, 8.672, 2.3], [-6.504, 13.008, 2.3], [0.0, 0.0, 3.833], [0.0, 4.336, 3.833], [-8.672, 8.672, 3.833], [-8.672, 13.008, 3.833], [-4.336, 4.336, 3.833], [-4.336, 8.672, 3.833], [0.0, 2.168, 5.366], [0.0, 6.504, 5.366], [-8.672, 10.84, 5.366], [-8.672, 15.176, 5.366], [-4.336, 6.504, 5.366], [-4.336, 10.84, 5.366], [-10.796, 10.807, 6.828], [2.149, 2.136, 6.794], [-6.517, 6.594, 7.003], [-6.496, 10.932, 6.942], [-2.183, 2.156, 6.925], [-2.186, 6.502, 7.017], [-10.605, 13.0, 8.265], [1.991, 4.19, 8.37], [-6.358, 13.14, 8.494], [-2.304, 8.726, 8.583], [-2.434, 4.204, 8.578], [-6.565, 8.872, 8.596], [-8.614, 16.738, 9.193], [-8.591, 14.187, 10.188], [-4.43, 8.914, 10.35], [-8.619, 9.615, 10.352], [-0.354, 8.402, 10.406], [-1.004, 3.502, 10.725], [1.572, 2.864, 10.877], [0.726, 5.692, 11.349], [-3.018, 6.233, 11.362], [-6.742, 6.834, 11.367], [-6.056, 11.693, 11.446], [-9.546, 11.786, 11.557], [0.14, 0.404, 11.59], [-10.461, 14.076, 12.152], [-0.936, 7.211, 12.452], [-4.641, 7.85, 12.444], [-7.672, 13.562, 12.461], [-8.326, 8.507, 12.488], [-1.539, 2.128, 12.555], [-4.942, 5.288, 12.881], [-1.393, 4.669, 12.959], [-4.366, 10.284, 12.93], [2.391, 3.818, 12.997], [-11.441, 11.767, 13.128], [-7.882, 10.938, 13.171], [-2.657, 8.768, 13.496], [-6.333, 9.268, 13.526], [-3.332, 3.669, 13.542], [-9.95, 10.051, 13.568], [-9.088, 15.151, 13.593], [0.284, 3.154, 13.672], [0.711, 5.667, 13.948], [-6.603, 6.989, 13.93], [-2.94, 6.48, 13.947], [-5.915, 12.163, 13.992], [-9.437, 12.83, 14.054], [0.013, 0.74, 14.049], [-11.019, 15.055, 14.794], [-0.94, 7.876, 14.823], [-4.58, 8.463, 14.818], [-7.46, 14.224, 14.899], [-1.654, 2.787, 14.9], [-8.241, 9.135, 14.882], [-4.855, 6.154, 15.12], [-4.184, 11.197, 15.126], [-1.218, 5.573, 15.17], [2.416, 4.818, 15.196], [-11.325, 12.797, 15.264], [-7.762, 11.969, 15.272], [0.381, 3.909, 15.908], [-9.01, 16.152, 15.823], [-3.229, 4.599, 15.835], [-6.198, 10.291, 15.794], [-2.569, 9.615, 15.836], [-9.798, 11.048, 15.869], [0.04, 1.366, 16.477], [-9.413, 13.626, 16.52], [0.728, 6.41, 16.431], [-6.546, 7.786, 16.386], [-2.899, 7.106, 16.408], [-5.84, 12.85, 16.477], [2.052, 2.305, 17.09], [-7.384, 14.553, 17.135], [-1.571, 2.977, 17.15], [-4.516, 8.711, 17.068], [-0.867, 8.012, 17.09], [-8.138, 9.441, 17.101], [-11.424, 12.493, 17.5], [-7.841, 11.717, 17.501], [2.345, 4.582, 17.47], [-4.923, 5.974, 17.404], [-1.289, 5.284, 17.442], [-4.235, 11.006, 17.405], [0.357, 3.208, 18.353], [-9.068, 15.528, 18.345], [-3.288, 3.919, 18.316], [-6.212, 9.661, 18.277], [-2.586, 8.943, 18.282], [-9.812, 10.407, 18.344], [-0.091, 0.471, 18.705], [-9.517, 12.689, 18.712], [0.63, 5.514, 18.664], [-6.64, 6.9, 18.592], [-3.002, 6.218, 18.624], [-5.917, 11.94, 18.661], [-11.068, 14.38, 19.339], [-7.495, 13.622, 19.331], [-1.69, 2.095, 19.353], [-4.612, 7.808, 19.264], [-0.975, 7.119, 19.306], [-8.22, 8.515, 19.278], [-11.456, 11.847, 19.983], [-7.865, 11.07, 19.963], [2.298, 3.918, 19.967], [-4.954, 5.283, 19.872], [-1.324, 4.604, 19.913], [-4.254, 10.32, 19.876], [0.27, 3.02, 20.627], [-9.146, 15.274, 20.606], [-3.354, 3.699, 20.593], [-6.276, 9.378, 20.523], [-2.643, 8.69, 20.541], [-9.899, 10.156, 20.589], [-0.029, 0.734, 20.969], [-9.44, 13.0, 20.961], [0.689, 5.738, 20.949], [-6.558, 7.085, 20.861], [-2.933, 6.396, 20.903], [-5.841, 12.204, 20.899], [1.963, 2.064, 21.836], [-7.464, 14.317, 21.815], [-1.65, 2.779, 21.834], [-4.576, 8.424, 21.723], [-0.945, 7.751, 21.787], [-8.197, 9.162, 21.722], [-11.335, 12.791, 22.18], [-7.745, 12.034, 22.138], [2.396, 4.825, 22.199], [-4.865, 6.14, 22.093], [-1.235, 5.455, 22.156], [-4.145, 11.22, 22.068], [0.384, 3.877, 22.866], [-9.029, 16.201, 22.815], [-3.269, 4.547, 22.821], [-6.188, 10.315, 22.683], [-2.57, 9.568, 22.735], [-9.772, 11.094, 22.769], [0.034, 1.376, 23.458], [-9.373, 13.652, 23.492], [0.734, 6.375, 23.425], [-6.569, 7.751, 23.332], [-2.909, 7.036, 23.376], [-5.831, 12.86, 23.384]]}, "structure_relaxed_in_r2scan": {"lattice_angstrom": [[4.336, 4.336, 0.0], [-13.008, 13.008, 0.0], [0.595, -1.954, 38.751]], "species": ["Si", "Si", "Si", "Si", "Si", "Si", "Ni", "Ni", "Ni", "Ni", "Ni", "Ni", "Ni", "Ni", "Ni", "Ni", "Ni", "Ni", "Si", "Si", "Si", "Si", "Si", "Si", "Ni", "Ni", "Ni", "Ni", "Ni", "Ni", "Ni", "Ni", "Ni", "Ni", "Ni", "Ni", "Ga", "Ga", "Ga", "Ga", "Ga", "Sb", "Sb", "Sb", "Sb", "Sb", "Sb", "Ga", "Ga", "Ga", "Ga", "Ga", "Ga", "Sb", "Sb", "Sb", "Sb", "Sb", "Sb", "Ga", "Ga", "Ga", "Ga", "Ga", "Ga", "Sb", "Sb", "Sb", "Sb", "Sb", "Sb", "Ga", "Ga", "Ga", "Ga", "Ga", "Ga", "Sb", "Sb", "Sb", "Sb", "Sb", "Sb", "Ga", "Ga", "Ga", "Ga", "Ga", "Ga", "Sb", "Sb", "Sb", "Sb", "Sb", "Sb", "Ga", "Ga", "Ga", "Ga", "Ga", "Ga", "Sb", "Sb", "Sb", "Sb", "Sb", "Sb", "Ga", "Ga", "Ga", "Ga", "Ga", "Ga", "Sb", "Sb", "Sb", "Sb", "Sb", "Sb", "Ga", "Sb", "Ga", "Ga", "Ga", "Ga", "Ga", "Sb", "Sb", "Sb", "Sb", "Ga", "Sb", "Ni", "Ni", "Ni", "Ni", "Ni", "Ni", "Ni", "Ni", "Ni", "Ni", "Ni", "Ni", "Si", "Si", "Si", "Si", "Si", "Si", "Ni", "Ni", "Ni", "Ni", "Ni", "Ni", "Ni", "Ni", "Ni", "Ni", "Ni", "Ni", "Si", "Si", "Si", "Si", "Si", "Si", "Ni", "Ni", "Ni", "Ni", "Ni", "Ni", "Ni", "Ni", "Ni", "Ni", "Ni", "Ni", "Si", "Si", "Si", "Si", "Si", "Si", "Ni", "Ni", "Ni", "Ni", "Ni", "Ni", "Ni", "Ni", "Ni", "Ni", "Ni", "Ni", "Si", "Si", "Si", "Si", "Si", "Si", "Ni", "Ni", "Ni", "Ni", "Ni", "Ni", "Ni", "Ni", "Ni", "Ni", "Ni", "Ni", "Si", "Si", "Si", "Si", "Si", "Si", "Ni", "Ni", "Ni", "Ni", "Ni", "Ni", "Ni", "Ni", "Ni", "Ni", "Ni", "Ni", "Si", "Si", "Si", "Si", "Si", "Si", "Ni", "Ni", "Ni", "Ni", "Ni", "Ni", "Ni", "Ni", "Ni", "Ni", "Ni", "Ni"], "cartesian_positions_angstrom": [[-8.711, 11.428, -14.828], [-5.127, 10.681, -14.817], [-7.951, 16.604, -14.711], [1.466, 4.346, -14.685], [-1.496, 9.946, -14.71], [-2.168, 4.941, -14.649], [-4.839, 12.933, -14.452], [-5.552, 7.876, -14.41], [1.002, 1.485, -14.33], [-8.428, 13.658, -14.383], [-1.899, 7.225, -14.333], [1.758, 6.609, -14.28], [-6.822, 11.569, -13.631], [-3.232, 10.891, -13.599], [-10.36, 12.288, -13.524], [3.362, 4.528, -13.452], [-3.931, 5.832, -13.489], [-0.262, 5.222, -13.426], [-7.284, 8.797, -13.161], [-6.523, 13.875, -13.161], [-3.653, 8.12, -13.111], [-10.094, 14.553, -13.04], [0.02, 7.508, -13.013], [-0.648, 2.432, -12.96], [-8.829, 10.437, -12.715], [-8.128, 15.528, -12.662], [1.368, 3.328, -12.595], [-5.242, 9.751, -12.682], [-1.657, 9.11, -12.442], [-2.287, 4.098, -12.393], [-11.937, 13.66, -12.014], [-5.645, 7.308, -11.982], [-4.99, 12.306, -12.03], [-1.938, 6.621, -11.934], [-8.29, 12.926, -11.967], [1.78, 5.908, -11.879], [-6.943, 10.948, -11.27], [-10.438, 11.618, -11.205], [-3.378, 10.554, -11.242], [-3.983, 5.604, -11.092], [-0.24, 4.934, -11.027], [3.281, 3.977, -10.915], [-2.252, 8.182, -10.021], [-2.43, 3.156, -9.96], [-6.396, 13.504, -10.04], [-6.422, 8.682, -9.968], [-10.777, 13.925, -9.757], [-0.136, 4.278, -8.629], [-0.107, 8.636, -8.525], [-8.576, 13.031, -8.479], [-8.612, 8.634, -8.437], [-12.855, 12.991, -8.397], [-4.346, 8.658, -8.384], [-8.656, 10.843, -6.935], [-8.653, 15.168, -6.871], [-4.331, 6.448, -6.924], [-4.326, 10.826, -6.89], [-0.028, 2.196, -6.932], [-0.04, 6.444, -6.954], [-2.168, 10.84, -5.366], [-6.504, 10.84, -5.366], [-2.168, 2.168, -5.366], [-2.168, 6.504, -5.366], [-10.84, 10.84, -5.366], [2.168, 2.168, -5.366], [-6.504, 8.672, -3.833], [-6.504, 13.008, -3.833], [-2.168, 4.336, -3.833], [-2.168, 8.672, -3.833], [-10.84, 13.008, -3.833], [2.168, 4.336, -3.833], [-4.336, 4.336, -2.3], [-4.336, 8.672, -2.3], [0.0, 0.0, -2.3], [0.0, 4.336, -2.3], [-8.672, 8.672, -2.3], [-8.672, 13.008, -2.3], [-4.336, 6.504, -0.766], [-4.336, 10.84, -0.766], [0.0, 2.168, -0.766], [0.0, 6.504, -0.766], [-8.672, 10.84, -0.766], [-8.672, 15.176, -0.766], [-2.168, 2.168, 0.766], [-2.168, 6.504, 0.766], [-10.84, 10.84, 0.766], [2.168, 2.168, 0.766], [-6.504, 6.504, 0.766], [-6.504, 10.84, 0.766], [-2.168, 4.336, 2.3], [-2.168, 8.672, 2.3], [-10.84, 13.008, 2.3], [2.168, 4.336, 2.3], [-6.504, 8.672, 2.3], [-6.504, 13.008, 2.3], [0.0, 0.0, 3.833], [0.0, 4.336, 3.833], [-8.672, 8.672, 3.833], [-8.672, 13.008, 3.833], [-4.336, 4.336, 3.833], [-4.336, 8.672, 3.833], [0.0, 2.168, 5.366], [0.0, 6.504, 5.366], [-8.672, 10.84, 5.366], [-8.672, 15.176, 5.366], [-4.336, 6.504, 5.366], [-4.336, 10.84, 5.366], [-10.797, 10.778, 6.818], [2.158, 2.117, 6.789], [-6.513, 6.6, 7.0], [-6.5, 10.905, 6.919], [-2.178, 2.153, 6.924], [-2.189, 6.485, 7.031], [-10.574, 12.986, 8.257], [2.029, 4.178, 8.356], [-6.329, 13.109, 8.476], [-2.327, 8.726, 8.58], [-2.493, 4.172, 8.604], [-6.577, 8.868, 8.59], [-8.583, 16.737, 9.2], [-8.552, 14.182, 10.133], [-4.443, 8.899, 10.341], [-8.657, 9.629, 10.33], [-0.412, 8.449, 10.454], [-1.054, 3.574, 10.759], [1.59, 2.898, 10.871], [0.764, 5.643, 11.355], [-3.059, 6.246, 11.374], [-6.814, 6.846, 11.377], [-6.08, 11.695, 11.475], [-9.502, 11.798, 11.584], [0.185, 0.444, 11.578], [-10.412, 14.106, 12.121], [-0.94, 7.173, 12.442], [-4.679, 7.877, 12.444], [-7.663, 13.603, 12.446], [-8.342, 8.558, 12.488], [-1.489, 2.125, 12.528], [-4.974, 5.269, 12.895], [-1.455, 4.659, 13.008], [-4.411, 10.307, 12.998], [2.373, 3.836, 12.999], [-11.403, 11.802, 13.14], [-7.908, 10.998, 13.266], [-2.69, 8.757, 13.5], [-6.362, 9.282, 13.556], [-3.361, 3.63, 13.547], [-9.952, 10.049, 13.561], [-9.071, 15.209, 13.58], [0.273, 3.15, 13.677], [0.7, 5.644, 13.948], [-6.622, 6.99, 13.933], [-2.965, 6.471, 13.957], [-5.92, 12.18, 14.028], [-9.422, 12.914, 14.08], [0.026, 0.725, 14.048], [-11.012, 15.07, 14.801], [-0.959, 7.874, 14.825], [-4.593, 8.449, 14.834], [-7.452, 14.254, 14.896], [-1.656, 2.775, 14.9], [-8.25, 9.14, 14.897], [-4.871, 6.166, 15.13], [-4.186, 11.228, 15.158], [-1.219, 5.593, 15.183], [2.428, 4.83, 15.199], [-11.308, 12.816, 15.28], [-7.762, 12.027, 15.317], [0.388, 3.904, 15.882], [-9.0, 16.157, 15.828], [-3.23, 4.593, 15.807], [-6.204, 10.294, 15.797], [-2.578, 9.61, 15.827], [-9.789, 11.059, 15.85], [0.052, 1.36, 16.51], [-9.394, 13.622, 16.582], [0.73, 6.408, 16.451], [-6.554, 7.777, 16.42], [-2.894, 7.098, 16.436], [-5.831, 12.852, 16.541], [2.059, 2.332, 17.08], [-7.372, 14.586, 17.12], [-1.57, 3.002, 17.128], [-4.519, 8.72, 17.06], [-0.867, 8.036, 17.073], [-8.129, 9.467, 17.09], [-11.416, 12.492, 17.513], [-7.835, 11.711, 17.522], [2.348, 4.591, 17.471], [-4.923, 5.966, 17.406], [-1.289, 5.274, 17.446], [-4.234, 10.983, 17.421], [0.349, 3.217, 18.343], [-9.07, 15.527, 18.352], [-3.298, 3.904, 18.306], [-6.215, 9.646, 18.281], [-2.593, 8.936, 18.28], [-9.813, 10.396, 18.347], [-0.099, 0.444, 18.71], [-9.524, 12.652, 18.736], [0.621, 5.496, 18.668], [-6.646, 6.87, 18.601], [-3.015, 6.174, 18.633], [-5.923, 11.902, 18.68], [-11.076, 14.377, 19.296], [-7.504, 13.62, 19.294], [-1.691, 2.09, 19.32], [-4.615, 7.796, 19.237], [-0.992, 7.114, 19.273], [-8.23, 8.513, 19.246], [-11.45, 11.841, 20.023], [-7.872, 11.068, 20.006], [2.296, 3.911, 19.982], [-4.958, 5.275, 19.912], [-1.341, 4.606, 19.946], [-4.265, 10.315, 19.915], [0.26, 2.996, 20.608], [-9.147, 15.255, 20.597], [-3.366, 3.647, 20.568], [-6.288, 9.353, 20.515], [-2.652, 8.662, 20.525], [-9.906, 10.127, 20.578], [-0.03, 0.729, 20.959], [-9.447, 13.006, 20.962], [0.687, 5.714, 20.945], [-6.568, 7.084, 20.85], [-2.945, 6.392, 20.904], [-5.849, 12.206, 20.896], [1.965, 2.075, 21.815], [-7.461, 14.314, 21.807], [-1.65, 2.778, 21.821], [-4.575, 8.431, 21.711], [-0.945, 7.753, 21.771], [-8.195, 9.166, 21.723], [-11.33, 12.834, 22.198], [-7.744, 12.064, 22.152], [2.409, 4.844, 22.2], [-4.869, 6.184, 22.106], [-1.236, 5.493, 22.16], [-4.142, 11.254, 22.078], [0.384, 3.892, 22.824], [-9.014, 16.201, 22.777], [-3.271, 4.562, 22.775], [-6.185, 10.319, 22.651], [-2.568, 9.583, 22.684], [-9.768, 11.097, 22.723], [0.05, 1.382, 23.482], [-9.373, 13.658, 23.503], [0.729, 6.39, 23.44], [-6.549, 7.762, 23.324], [-2.918, 7.065, 23.39], [-5.824, 12.869, 23.376]]}}, {"contact_face": "(001)", "contact_strains_percent": [6.5, -3.2], "area_angstrom2": 112.8, "formula": "Ga57Ni82Sb48Si36", "electron_barrier_eV": 0.48, "hole_barrier_eV": 0.06, "interface_energy_J_per_m2": 1.2, "rough_electron_barriers_at_the_semiconductors_upper_and_lower_faces_from_the_field_in_its_middle_eV": [0.54, 0.42], "k_mesh": [4, 2, 1], "largest_force_eV_per_angstrom": 0.049, "relaxation_settled": true, "thickest_mixed_layer_angstrom": 0.0, "contact_atoms": 118, "contact_atoms_over_3.6_angstrom_from_the_semiconductors": 68, "structure_from_the_learned_potential": {"lattice_angstrom": [[8.672, 0.0, 0.0], [0.0, 13.008, 0.0], [1.533, 1.203, 36.992]], "species": ["Si", "Si", "Si", "Si", "Si", "Si", "Ni", "Ni", "Ni", "Ni", "Ni", "Ni", "Ni", "Ni", "Ni", "Ni", "Ni", "Ni", "Si", "Si", "Si", "Si", "Si", "Si", "Ni", "Ni", "Ni", "Ni", "Ni", "Ni", "Ni", "Ni", "Ni", "Ni", "Ni", "Ga", "Ga", "Ga", "Ga", "Ga", "Ga", "Sb", "Ga", "Sb", "Sb", "Ga", "Sb", "Sb", "Sb", "Ga", "Ga", "Ga", "Ga", "Ga", "Ga", "Sb", "Sb", "Sb", "Sb", "Sb", "Sb", "Ga", "Ga", "Ga", "Ga", "Ga", "Ga", "Sb", "Sb", "Sb", "Sb", "Sb", "Sb", "Ga", "Ga", "Ga", "Ga", "Ga", "Ga", "Sb", "Sb", "Sb", "Sb", "Sb", "Sb", "Ga", "Ga", "Ga", "Ga", "Ga", "Ga", "Sb", "Sb", "Sb", "Sb", "Sb", "Sb", "Ga", "Ga", "Ga", "Ga", "Ga", "Ga", "Sb", "Sb", "Sb", "Sb", "Sb", "Sb", "Ga", "Ga", "Ga", "Ga", "Ga", "Ga", "Sb", "Sb", "Sb", "Sb", "Sb", "Sb", "Ga", "Ga", "Ga", "Ga", "Ga", "Ga", "Sb", "Sb", "Sb", "Sb", "Ga", "Ga", "Ga", "Sb", "Sb", "Ga", "Ga", "Ga", "Ni", "Ga", "Ni", "Ni", "Ni", "Ni", "Ni", "Ni", "Ni", "Ni", "Ni", "Ni", "Si", "Si", "Si", "Si", "Si", "Si", "Ni", "Ni", "Ni", "Ni", "Ni", "Ni", "Ni", "Ni", "Ni", "Ni", "Ni", "Ni", "Si", "Si", "Si", "Si", "Si", "Si", "Ni", "Ni", "Ni", "Ni", "Ni", "Ni", "Ni", "Ni", "Ni", "Ni", "Ni", "Ni", "Si", "Si", "Si", "Si", "Si", "Si", "Ni", "Ni", "Ni", "Ni", "Ni", "Ni", "Ni", "Ni", "Ni", "Ni", "Ni", "Ni", "Si", "Si", "Si", "Si", "Si", "Si", "Ni", "Ni", "Ni", "Ni", "Ni", "Ni", "Ni", "Ni", "Ni", "Ni", "Ni", "Ni"], "cartesian_positions_angstrom": [[1.397, 11.514, -15.065], [6.908, 6.871, -15.265], [3.917, 2.511, -15.238], [7.024, 0.617, -15.162], [4.154, 9.055, -15.125], [1.032, 4.713, -15.244], [8.794, 9.632, -14.847], [2.837, 0.521, -14.806], [8.463, 2.773, -14.873], [2.914, 7.168, -14.838], [5.588, 5.069, -14.83], [5.836, 11.695, -14.759], [8.224, 12.115, -13.939], [2.462, 9.895, -13.885], [5.224, 7.475, -13.92], [7.929, 5.275, -13.978], [2.085, 3.144, -13.959], [5.202, 1.131, -13.909], [6.579, 3.346, -13.653], [0.984, 1.13, -13.624], [6.983, 10.178, -13.482], [1.166, 7.989, -13.585], [4.048, 12.138, -13.395], [3.869, 5.682, -13.338], [7.588, 7.933, -13.354], [1.869, 12.153, -12.746], [4.388, 3.483, -13.199], [7.506, 1.337, -12.93], [4.8, 9.925, -12.988], [1.582, 5.725, -13.196], [0.337, 9.986, -12.411], [3.142, 7.801, -12.443], [3.149, 1.288, -12.441], [5.977, 5.344, -12.347], [6.144, 12.129, -12.336], [0.11, 3.431, -12.36], [8.448, 12.231, -11.581], [8.211, 6.129, -11.738], [5.433, 1.902, -11.552], [2.602, 3.442, -11.617], [5.374, 7.545, -11.509], [2.686, 10.122, -11.301], [5.56, 10.214, -10.64], [7.948, 8.614, -10.603], [2.167, 0.461, -10.289], [2.45, 7.308, -10.263], [6.282, 4.202, -10.108], [6.246, 12.874, -9.878], [2.145, 4.764, -9.485], [4.085, 8.749, -8.736], [8.664, 0.023, -8.592], [8.43, 4.33, -8.436], [4.035, 12.967, -8.375], [0.846, 8.542, -8.412], [4.415, 4.427, -8.221], [4.325, 2.155, -6.88], [4.385, 6.666, -6.877], [4.285, 10.785, -6.913], [-0.024, 2.142, -6.937], [-0.019, 6.503, -6.888], [0.081, 10.802, -7.035], [6.504, 10.84, -5.366], [6.504, 2.168, -5.366], [6.504, 6.504, -5.366], [2.168, 10.84, -5.366], [2.168, 2.168, -5.366], [2.168, 6.504, -5.366], [6.504, 13.008, -3.833], [6.504, 4.336, -3.833], [6.504, 8.672, -3.833], [2.168, 13.008, -3.833], [2.168, 4.336, -3.833], [2.168, 8.672, -3.833], [0.0, 8.672, -2.3], [0.0, 0.0, -2.3], [0.0, 4.336, -2.3], [4.336, 8.672, -2.3], [4.336, 0.0, -2.3], [4.336, 4.336, -2.3], [0.0, 10.84, -0.766], [0.0, 2.168, -0.766], [0.0, 6.504, -0.766], [4.336, 10.84, -0.766], [4.336, 2.168, -0.766], [4.336, 6.504, -0.766], [2.168, 6.504, 0.766], [2.168, 10.84, 0.766], [2.168, 2.168, 0.766], [6.504, 6.504, 0.766], [6.504, 10.84, 0.766], [6.504, 2.168, 0.766], [2.168, 8.672, 2.3], [2.168, 13.008, 2.3], [2.168, 4.336, 2.3], [6.504, 8.672, 2.3], [6.504, 13.008, 2.3], [6.504, 4.336, 2.3], [4.336, 4.336, 3.833], [4.336, 8.672, 3.833], [4.336, 0.0, 3.833], [0.0, 4.336, 3.833], [0.0, 8.672, 3.833], [0.0, 0.0, 3.833], [4.336, 6.504, 5.366], [4.336, 10.84, 5.366], [4.336, 2.168, 5.366], [0.0, 6.504, 5.366], [0.0, 10.84, 5.366], [0.0, 2.168, 5.366], [6.547, 2.135, 6.858], [6.494, 6.561, 6.918], [6.467, 10.861, 6.916], [2.119, 2.157, 6.897], [2.171, 6.494, 6.995], [2.211, 10.832, 6.898], [6.46, 4.298, 8.327], [2.137, 12.996, 8.429], [6.519, 0.023, 8.462], [2.085, 4.244, 8.519], [6.562, 8.745, 8.524], [2.274, 8.751, 8.546], [4.349, 3.337, 9.656], [8.664, 12.179, 9.837], [4.291, 0.68, 9.836], [0.112, 9.526, 9.948], [8.508, 4.379, 10.039], [4.462, 8.979, 10.16], [8.534, 6.849, 11.149], [4.648, 11.412, 11.582], [4.424, 5.017, 11.785], [0.206, 0.883, 11.972], [7.253, 3.206, 11.964], [2.337, 6.642, 12.192], [4.184, 8.425, 12.625], [1.265, 10.124, 12.664], [4.228, 1.634, 12.591], [1.087, 3.807, 12.802], [6.937, 12.049, 12.872], [6.771, 5.768, 12.951], [6.601, 1.58, 13.569], [6.549, 8.373, 13.532], [3.557, 10.542, 13.715], [0.554, 6.076, 13.69], [3.37, 3.793, 13.688], [0.631, 12.311, 13.826], [1.951, 1.533, 14.012], [2.292, 8.014, 14.256], [7.882, 10.288, 14.284], [7.604, 3.938, 14.346], [4.898, 12.595, 14.21], [4.824, 5.877, 14.629], [2.712, 12.479, 14.846], [2.564, 5.749, 14.831], [0.097, 8.267, 14.86], [5.421, 3.641, 14.788], [5.707, 10.561, 14.913], [8.517, 1.79, 14.884], [4.527, 8.537, 15.132], [4.227, 1.734, 15.19], [7.251, 6.45, 15.203], [1.511, 10.403, 15.256], [1.258, 3.848, 15.207], [7.225, 12.693, 15.247], [6.829, 8.861, 16.091], [6.606, 2.169, 16.071], [0.905, 6.601, 16.116], [0.937, 0.203, 16.125], [3.853, 10.936, 16.168], [3.594, 4.135, 16.126], [2.354, 2.218, 16.33], [2.696, 8.944, 16.47], [8.42, 11.205, 16.464], [8.259, 4.77, 16.444], [5.417, 0.244, 16.46], [5.537, 7.002, 16.515], [0.209, 2.529, 17.124], [0.432, 9.016, 17.116], [5.991, 4.65, 16.901], [3.228, 0.235, 17.146], [6.188, 11.139, 17.166], [3.281, 6.714, 16.907], [7.591, 0.283, 17.737], [7.556, 6.841, 17.844], [4.62, 2.381, 17.658], [1.831, 11.176, 17.716], [4.764, 8.921, 17.783], [1.635, 4.72, 17.709], [1.147, 0.333, 18.403], [1.167, 6.982, 18.295], [6.802, 2.418, 18.329], [4.064, 11.115, 18.42], [7.01, 9.106, 18.335], [3.879, 4.586, 18.29], [8.246, 11.005, 18.758], [7.985, 4.39, 18.648], [5.291, 0.085, 18.741], [2.46, 8.835, 18.738], [5.179, 6.483, 18.676], [2.342, 2.348, 18.63], [-0.015, 1.906, 19.558], [0.119, 8.552, 19.588], [5.669, 3.995, 19.506], [2.961, 12.683, 19.639], [5.922, 10.61, 19.64], [2.859, 6.227, 19.528], [7.135, 12.558, 19.982], [6.909, 5.906, 19.955], [4.17, 1.705, 19.882], [1.395, 10.448, 19.962], [4.158, 8.065, 19.97], [1.168, 3.876, 19.847], [0.66, 12.615, 20.598], [0.502, 6.08, 20.406], [6.375, 1.704, 20.568], [3.625, 10.316, 20.607], [6.418, 8.18, 20.424], [3.384, 3.862, 20.525], [7.944, 10.422, 21.368], [7.695, 3.9, 21.124], [5.099, 12.472, 21.239], [2.056, 8.225, 21.318], [4.827, 5.96, 21.264], [2.082, 1.719, 21.08]]}, "structure_relaxed_in_r2scan": {"lattice_angstrom": [[8.672, 0.0, 0.0], [0.0, 13.008, 0.0], [1.557, 1.154, 37.073]], "species": ["Si", "Si", "Si", "Si", "Si", "Si", "Ni", "Ni", "Ni", "Ni", "Ni", "Ni", "Ni", "Ni", "Ni", "Ni", "Ni", "Ni", "Si", "Si", "Si", "Si", "Si", "Si", "Ni", "Ni", "Ni", "Ni", "Ni", "Ni", "Ni", "Ni", "Ni", "Ni", "Ni", "Ga", "Ga", "Ga", "Ga", "Ga", "Ga", "Sb", "Ga", "Sb", "Sb", "Ga", "Sb", "Sb", "Sb", "Ga", "Ga", "Ga", "Ga", "Ga", "Ga", "Sb", "Sb", "Sb", "Sb", "Sb", "Sb", "Ga", "Ga", "Ga", "Ga", "Ga", "Ga", "Sb", "Sb", "Sb", "Sb", "Sb", "Sb", "Ga", "Ga", "Ga", "Ga", "Ga", "Ga", "Sb", "Sb", "Sb", "Sb", "Sb", "Sb", "Ga", "Ga", "Ga", "Ga", "Ga", "Ga", "Sb", "Sb", "Sb", "Sb", "Sb", "Sb", "Ga", "Ga", "Ga", "Ga", "Ga", "Ga", "Sb", "Sb", "Sb", "Sb", "Sb", "Sb", "Ga", "Ga", "Ga", "Ga", "Ga", "Ga", "Sb", "Sb", "Sb", "Sb", "Sb", "Sb", "Ga", "Ga", "Ga", "Ga", "Ga", "Ga", "Sb", "Sb", "Sb", "Sb", "Ga", "Ga", "Ga", "Sb", "Sb", "Ga", "Ga", "Ga", "Ni", "Ga", "Ni", "Ni", "Ni", "Ni", "Ni", "Ni", "Ni", "Ni", "Ni", "Ni", "Si", "Si", "Si", "Si", "Si", "Si", "Ni", "Ni", "Ni", "Ni", "Ni", "Ni", "Ni", "Ni", "Ni", "Ni", "Ni", "Ni", "Si", "Si", "Si", "Si", "Si", "Si", "Ni", "Ni", "Ni", "Ni", "Ni", "Ni", "Ni", "Ni", "Ni", "Ni", "Ni", "Ni", "Si", "Si", "Si", "Si", "Si", "Si", "Ni", "Ni", "Ni", "Ni", "Ni", "Ni", "Ni", "Ni", "Ni", "Ni", "Ni", "Ni", "Si", "Si", "Si", "Si", "Si", "Si", "Ni", "Ni", "Ni", "Ni", "Ni", "Ni", "Ni", "Ni", "Ni", "Ni", "Ni", "Ni"], "cartesian_positions_angstrom": [[1.346, 11.55, -15.14], [6.878, 6.864, -15.337], [3.901, 2.568, -15.299], [6.966, 0.616, -15.249], [4.108, 9.086, -15.177], [0.996, 4.719, -15.332], [8.759, 9.672, -14.902], [2.806, 0.581, -14.869], [8.445, 2.803, -14.914], [2.898, 7.202, -14.899], [5.547, 5.058, -14.868], [5.795, 11.722, -14.807], [8.181, 12.12, -14.005], [2.423, 9.974, -13.935], [5.206, 7.475, -14.004], [7.895, 5.269, -14.065], [2.086, 3.196, -14.023], [5.166, 1.146, -13.988], [6.573, 3.37, -13.696], [0.977, 1.179, -13.689], [6.934, 10.172, -13.564], [1.159, 8.052, -13.67], [3.994, 12.164, -13.463], [3.812, 5.657, -13.431], [7.588, 7.925, -13.416], [1.813, 12.2, -12.77], [4.395, 3.464, -13.215], [7.476, 1.324, -13.051], [4.754, 9.946, -13.059], [1.539, 5.786, -13.334], [0.269, 10.034, -12.464], [3.135, 7.797, -12.512], [3.153, 1.308, -12.49], [5.945, 5.387, -12.39], [6.106, 12.122, -12.365], [0.089, 3.38, -12.335], [8.392, 12.276, -11.635], [8.222, 6.103, -11.837], [5.466, 1.821, -11.608], [2.559, 3.485, -11.674], [5.378, 7.595, -11.636], [2.614, 10.075, -11.375], [5.458, 10.259, -10.709], [7.951, 8.609, -10.68], [2.112, 0.528, -10.339], [2.635, 7.356, -10.246], [6.28, 4.168, -10.182], [6.206, 12.811, -9.834], [2.188, 4.812, -9.523], [4.153, 8.72, -8.639], [8.649, 0.038, -8.56], [8.43, 4.386, -8.489], [3.946, 12.944, -8.395], [0.881, 8.55, -8.437], [4.445, 4.409, -8.247], [4.322, 2.138, -6.895], [4.393, 6.629, -6.851], [4.281, 10.78, -6.901], [-0.024, 2.192, -6.954], [-0.017, 6.528, -6.896], [0.083, 10.789, -7.042], [6.504, 10.84, -5.366], [6.504, 2.168, -5.366], [6.504, 6.504, -5.366], [2.168, 10.84, -5.366], [2.168, 2.168, -5.366], [2.168, 6.504, -5.366], [6.504, 13.008, -3.833], [6.504, 4.336, -3.833], [6.504, 8.672, -3.833], [2.168, 13.008, -3.833], [2.168, 4.336, -3.833], [2.168, 8.672, -3.833], [0.0, 8.672, -2.3], [0.0, 0.0, -2.3], [0.0, 4.336, -2.3], [4.336, 8.672, -2.3], [4.336, 0.0, -2.3], [4.336, 4.336, -2.3], [0.0, 10.84, -0.766], [0.0, 2.168, -0.766], [0.0, 6.504, -0.766], [4.336, 10.84, -0.766], [4.336, 2.168, -0.766], [4.336, 6.504, -0.766], [2.168, 6.504, 0.766], [2.168, 10.84, 0.766], [2.168, 2.168, 0.766], [6.504, 6.504, 0.766], [6.504, 10.84, 0.766], [6.504, 2.168, 0.766], [2.168, 8.672, 2.3], [2.168, 13.008, 2.3], [2.168, 4.336, 2.3], [6.504, 8.672, 2.3], [6.504, 13.008, 2.3], [6.504, 4.336, 2.3], [4.336, 4.336, 3.833], [4.336, 8.672, 3.833], [4.336, 0.0, 3.833], [0.0, 4.336, 3.833], [0.0, 8.672, 3.833], [0.0, 0.0, 3.833], [4.336, 6.504, 5.366], [4.336, 10.84, 5.366], [4.336, 2.168, 5.366], [0.0, 6.504, 5.366], [0.0, 10.84, 5.366], [0.0, 2.168, 5.366], [6.541, 2.14, 6.854], [6.497, 6.57, 6.911], [6.464, 10.847, 6.918], [2.123, 2.146, 6.889], [2.163, 6.491, 6.997], [2.217, 10.819, 6.892], [6.444, 4.32, 8.314], [2.159, 12.986, 8.424], [6.492, 0.024, 8.454], [2.042, 4.239, 8.515], [6.56, 8.726, 8.539], [2.269, 8.74, 8.542], [4.324, 3.36, 9.611], [8.654, 12.196, 9.794], [4.293, 0.745, 9.866], [0.109, 9.588, 9.916], [8.461, 4.352, 10.048], [4.445, 8.996, 10.151], [8.612, 6.812, 11.143], [4.672, 11.42, 11.59], [4.443, 4.999, 11.806], [0.262, 0.894, 11.934], [7.235, 3.148, 11.985], [2.386, 6.671, 12.228], [4.175, 8.501, 12.62], [1.254, 10.19, 12.712], [4.222, 1.646, 12.657], [1.055, 3.756, 12.897], [6.923, 12.089, 12.934], [6.848, 5.754, 12.974], [6.613, 1.56, 13.605], [6.518, 8.387, 13.556], [3.582, 10.559, 13.754], [0.593, 6.045, 13.717], [3.364, 3.81, 13.71], [0.6, 12.398, 13.859], [1.972, 1.561, 14.102], [2.278, 8.047, 14.277], [7.864, 10.327, 14.357], [7.618, 3.911, 14.432], [4.882, 12.616, 14.299], [4.877, 5.853, 14.638], [2.691, 12.47, 14.89], [2.625, 5.786, 14.871], [0.078, 8.284, 14.873], [5.43, 3.633, 14.845], [5.679, 10.543, 14.955], [8.51, 1.73, 14.912], [4.504, 8.517, 15.185], [4.224, 1.749, 15.26], [7.277, 6.458, 15.226], [1.509, 10.424, 15.28], [1.286, 3.907, 15.266], [7.219, 12.693, 15.317], [6.818, 8.859, 16.122], [6.611, 2.148, 16.106], [0.939, 6.626, 16.118], [0.944, 0.204, 16.187], [3.853, 10.954, 16.213], [3.619, 4.153, 16.16], [2.369, 2.269, 16.39], [2.696, 8.974, 16.509], [8.443, 11.228, 16.521], [8.288, 4.818, 16.499], [5.428, 0.255, 16.523], [5.56, 6.997, 16.545], [0.213, 2.551, 17.111], [0.423, 9.022, 17.117], [6.028, 4.656, 16.92], [3.234, 0.257, 17.166], [6.195, 11.135, 17.184], [3.299, 6.747, 16.926], [7.598, 0.288, 17.827], [7.577, 6.842, 17.91], [4.634, 2.397, 17.735], [1.837, 11.158, 17.79], [4.77, 8.924, 17.865], [1.668, 4.727, 17.774], [1.161, 0.347, 18.433], [1.178, 6.992, 18.3], [6.834, 2.468, 18.33], [4.072, 11.127, 18.445], [7.015, 9.109, 18.356], [3.92, 4.629, 18.301], [8.24, 10.998, 18.796], [8.017, 4.402, 18.683], [5.286, 0.073, 18.775], [2.46, 8.832, 18.773], [5.197, 6.494, 18.703], [2.341, 2.342, 18.662], [-0.017, 1.912, 19.573], [0.115, 8.551, 19.613], [5.683, 4.005, 19.524], [2.946, 12.675, 19.663], [5.902, 10.597, 19.673], [2.862, 6.238, 19.538], [7.098, 12.517, 20.033], [6.908, 5.888, 20.0], [4.131, 1.662, 19.923], [1.375, 10.421, 20.007], [4.148, 8.057, 20.011], [1.168, 3.858, 19.902], [0.632, 12.602, 20.591], [0.502, 6.085, 20.38], [6.355, 1.704, 20.53], [3.61, 10.311, 20.619], [6.415, 8.166, 20.428], [3.401, 3.868, 20.489], [7.921, 10.386, 21.402], [7.707, 3.876, 21.161], [5.085, 12.48, 21.296], [2.052, 8.191, 21.359], [4.822, 5.967, 21.274], [2.057, 1.714, 21.134]]}}], "notes_on_the_results": {"notes": ["the search could add or remove atoms at the chemical potentials given, as if from a reservoir, and the interface energy includes what that gained; had the two crystals been their only source, with pure elements left over, the same cells would give 1.57 J/m², or less if those elements reacted in turn", "the calculated gap is 0.2 to 0.4 eV narrower than the measured one"]}, "run_times": ["structure search with the learned potential PET-MAD, 2 runs (223 to 252 atoms): 1,519 to 1,593 s each on 16 vCPUs (AMD EPYC).", "r²SCAN relaxation in our DFT code, 2 runs (223 to 252 atoms): 283 to 940 s each on 60 vCPUs (AMD EPYC, Intel Xeon).", "r²SCAN single point in our DFT code (252 atoms): 3,835 s on 60 vCPUs (Intel Xeon).", "r²SCAN single point in our DFT code (223 atoms): 356 s on 60 vCPUs (Intel Xeon)."]}